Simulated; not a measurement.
{"formula": "Ag3IO6", "space_group": "C2/m", "property": "refractive index and optical absorption", "method": {"name": "r²SCAN by independent particles, moved to HSE06's gap, without excitons, local fields, phonons or spin–orbit coupling", "program": "dft", "known_error": "In our tests on 54 crystals with direct gaps over 1.2 eV, it missed the refractive index measured below the gap by 3% on average, while Abbe numbers were about a quarter too high, and absorption near the edge was often only half the measured."}, "notes": ["The onsets share the error of HSE06's gap. In our tests on 80 compounds of Cu or Ag, HSE06 missed the measured gap by 0.35 eV on average, and was usually too narrow.", "Coordinates of k are in the reciprocal axes of the conventional cell.", "The remaining notes are on the crystal's structure and ground state.", "r²SCAN puts Cu's and Ag's filled d levels too high, so such a compound's gap is typically 0.8 to 1.5 eV too narrow, and can close."], "caution": "Some of these results are doubtful; see the notes after them.", "structure": {"cell": {"a": 10.651, "b": 5.346, "c": 4.942, "beta": 111.27}, "sites": [["Ag", "2a", 0, 0, 0], ["Ag", "4i", 0.2281, 0, 0.7165], ["I", "2d", 0, 0.5, 0.5], ["O", "4i", 0.3385, 0, 0.1882], ["O", "8j", 0.0813, 0.2477, 0.3358]], "relaxed_in": "r²SCAN", "starting_structure": "a calculated one from the Alexandria database"}, "values": {"refractive_index_at_long_wavelengths": 3.8, "electronic_permittivity": 16.2, "refractive_index_at_589_nm": 1.61, "refractive_index_at_589_nm_by_polarisation": {"at 33° from c": 1.16, "along b": 1.52, "at 11° from a": 2.19}, "birefringence_at_long_wavelengths": 3.217, "birefringence_at_589_nm": 1.034, "abbe_number": null, "onset_of_direct_absorption_at_1_per_μm_eV": 0.96, "onset_above_band_gap_eV": 0.06, "onset_of_direct_absorption_at_10_per_μm_eV": 0.98, "direct_absorption_at_589_nm_per_μm": 43, "efficiency_of_an_ideal_solar_cell_0.5_μm_thick_by_direct_absorption_percent": 28.4}, "ground_state": {"method": "r²SCAN", "program": "dft", "energy_above_hull_meV_per_atom": 53, "magnetic_order": "none"}, "notes_on_the_results": {"notes": ["Every transition is moved up by 0.54 eV, which makes the least direct gap 0.96 eV, as in HSE06. The band gap in HSE06 is 0.90 eV, and without phonons nothing is absorbed between the two.", "The transition across r²SCAN's least direct gap, at a point near k = (0.24, 0.41, 0.1), is weak: its Kane energy 2|p|²/m is 0.48 eV, as a mean over polarisations. No transition at that point up to 3.0 eV higher has a mean Kane energy of 1 eV. But absorption is strong just above that gap, so the transition across the least direct gap doesn't describe the edge.", "Some polarisation reaches 1 per μm at 0.96 eV, and at 1.14 eV all of them do, a spread of 0.18 eV. The first polarisation lies perpendicular to the ab plane and the last at 3° from a, 88° apart.", "Up to 8 eV, the mean ε₂, smoothed by 0.1 eV, has peaks of 30 at 1.2 eV and 3.2 at 4.0 eV.", "Light of 589 nm lies above the direct gap, so the index there is the real part of a complex one, which we haven't tested and which can change fast with the wavelength. The mean index doesn't rise from 656 nm to 486, where it is 1.71 and 1.44, so it has no Abbe number.", "The mean indices, the absorption, its onsets and the efficiency are from n and k averaged over the three principal polarisations, whose permittivities are the eigenvalues of the complex tensor. The electronic permittivity is the mean of those eigenvalues in the static limit, and so needn't be the mean index squared. At 589 nm the three polarisations have indices of 1.18, 1.52 and 2.14, and coefficients 4πk/λ of 65, 54 and 9.6 per μm. The principal polarisations aren't all linear here, so their indices differ from those of linear ones, which give the birefringence. The onsets that are given for single polarisations are for linear ones, which needn't be these. Where the polarisations differ much, a real film or powder can be far from their mean, depending on its grains' size and orientation. For the first polarisation, ε₁ is negative, and a flat face would reflect 66% of the light, so the coefficient says how fast light dies away inside the crystal, and not how much of a beam is absorbed. Strong transitions at lower photon energies push at least one polarisation's ε₁ near or below zero there. Local fields and those transitions' lifetimes would move and weaken that resonance, so the values at this wavelength are only rough.", "Sunlight (AM1.5G) offers 52.1 mA/cm² above the band gap of 0.90 eV, of which a film 500 nm thick on a mirror, with no reflection at its front, absorbs 50.3 by direct transitions. With only the radiative loss of a perfect absorber with that gap, a film's efficiency would be 28.4%. That is as uncertain as the absorption near the edge.", "The shift exceeds the gap that it corrects, so the strength of the absorption near the edge is uncertain. If p, d or f levels of I form a band edge, spin–orbit coupling mixes them, which can brighten a weak or forbidden transition, though not one that parity forbids, and can shrink the spread between polarisations."]}, "run_times": {"this_property": ["HSE06 single point with band energies, 4 runs (10 atoms, 135 k-points): from 19 s (bands at 16 k-points) to 97 s (bands at 13 k-points) on 16 vCPUs, summing to 3.0 min.", "HSE06 single point (10 atoms, 135 k-points): 23 s on 16 vCPUs (Intel Xeon).", "r²SCAN single point with independent-particle optics (10 atoms, 245 k-points, 85 bands, k·p interpolation between the k-points): 88 s on 4 vCPUs (Intel Xeon).", "r²SCAN single point with independent-particle optics (10 atoms, 245 k-points, 1 k-point for the optics, 13 empty bands): 34 s on 4 vCPUs (Intel Xeon).", "Together these used 63 vCPU-minutes."]}}